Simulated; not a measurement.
{"formula": "ScZr2Pt9", "space_group": "P4/mmm", "property": "Bader charges", "method": {"name": "r²SCAN, with Bader's analysis of the density", "program": "our DFT code", "known_error": "In our tests on over 100 crystals, our DFT code's and VASP's mean charges of an element differed by 0.01 e in the median, and by about 0.3 e at most, in perchlorates, where our DFT code's match a calculation with all the electrons."}, "notes": ["A Bader charge is not an oxidation state: in a salt it's usually smaller, and in an alloy it also counts how the atoms share the space.", "Our own script averages the atoms' charges, and gives any maximum of the density on a bond between two like atoms of a non-metal or metalloid to those atoms.", "Electrons between the atoms, as in an electride, count as an atom's unless the density has a maximum there.", "The values leave out spin–orbit coupling."], "values": {"mean_charges_e": {"Sc": 1.73, "Zr": 1.96, "Pt": -0.63}, "mean_basin_volumes_Å3": {"Sc": 9.2, "Zr": 11.4, "Pt": 17.9}}, "structure": {"cell": {"a": 4.008, "c": 12.017}, "sites": [["Sc", "1a", 0, 0, 0], ["Zr", "2g", 0, 0, 0.3303], ["Pt", "1c", 0.5, 0.5, 0], ["Pt", "2e", 0, 0.5, 0.5], ["Pt", "2h", 0.5, 0.5, 0.3333], ["Pt", "4i", 0, 0.5, 0.1663]], "relaxed_in": "r²SCAN", "starting_structure": "a calculated one from the Alexandria database"}, "ground_state": {"method": "r²SCAN", "program": "our DFT code", "energy_above_hull_meV_per_atom": 0, "magnetic_order": "none"}, "run_times": {"this_property": ["Our DFT code, r²SCAN single point with Bader charges (12 atoms, 432 k-points): 46 s on 4 vCPUs (Intel Xeon)."]}}